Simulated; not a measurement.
{"formula": "WO3", "space_group": "P2_1/c", "property": "lattice thermal conductivity", "of": {"temperature_K": 300}, "method": {"name": "the phonons' Boltzmann equation with three-phonon, four-phonon and isotope scattering, and wave-like tunnelling between branches, on forces from r²SCAN", "program": "The DFT code, phono3py 4.13 and FourPhonon 1.3, with our own scripts for the force constants", "known_error": "In our test of r²SCAN near 300 K on 44 crystals that are bonded in three dimensions, it lay typically 13% above single crystals' measured values and 50% above polycrystals', and one in ten was off by a factor of 2."}, "notes": ["The conductivity is a mean over directions, for the perfect lattice as it is at 0 K, whether or not that survives to this temperature.", "The force constants were fitted to the forces in 70 randomly displaced supercells, with Born charges found by perturbation theory with r²SCAN.", "The strongest bonds set the cubic forces' share, which says little of a loosely held atom.", "The carriers' medians are weighted by the heat that each mode carries, and that of the free path needn't be the product of the other two. These medians follow whichever modes still carry the heat, so more scattering can raise them.", "Branches are counted from the lowest at each wavevector.", "The phonons' mesh has 175 wavevectors, and a listed mode's share of the heat is that of all its equivalent wavevectors together. The modes nearest Γ also stand for the longer waves that the mesh misses, so their shares, and those of the lowest frequencies, depend on the mesh.", "Tunnelling between branches is in the conductivity, and is left out of the shares of the heat and of the medians. Tunnelling isn't calculated again for any figure in grains, with one isotope or without four-phonon scattering.", "The grains' walls are taken to scatter every phonon.", "Wavevectors q are in the reciprocal axes of the conventional cell.", "The values leave out spin–orbit coupling.", "The remaining notes are on the crystal's structure and ground state.", "The gap in r²SCAN is typically 20 to 30% too narrow, by our tests."], "structure": {"cell": {"a": 7.341, "b": 7.554, "c": 10.603, "beta": 133.12}, "sites": [["W", "4e", 0.0331, 0.0301, 0.2807], ["W", "4e", 0.4688, 0.5255, 0.7168], ["O", "4e", 0.0229, 0.2406, 0.7353], ["O", "4e", 0.2134, 0.0106, 0.9951], ["O", "4e", 0.2238, 0.0355, 0.5055], ["O", "4e", 0.2787, 0.5339, 0.2787], ["O", "4e", 0.2801, 0.5336, 0.7807], ["O", "4e", 0.5026, 0.7405, 0.2206]], "relaxed_in": "r²SCAN", "starting_structure": "a measured one from the Crystallography Open Database"}, "values": {"conductivity_W_per_m_K": 7.1, "conductivity_by_axis_W_per_m_K": {"a": 10, "b": 5.9, "c": 7.3}, "principal_conductivities_W_per_m_K": [5.3, 5.9, 10], "isotopically_pure_conductivity_W_per_m_K": 7.1, "conductivity_in_100_nm_grains_W_per_m_K": 5.9, "lattice_thermal_diffusivity_mm2_per_s": 3.1, "isochoric_heat_capacity_MJ_per_m3_K": 2.25, "heat_carriers": {"median_free_path_nm": 15, "median_speed_km_per_s": 2.8, "median_lifetime_ps": 4.1, "percent_of_heat_capacity_that_carries_half_the_heat": 4.0}, "frequency_below_which_heat_is_carried_cm-1": {"50%": 80, "90%": 310}, "percent_of_heat_by_frequency_cm-1": {"0 to 50": 22, "50 to 100": 42, "100 to 150": 15, "150 to 200": 4, "200 to 250": 3, "250 to 300": 3, "300 to 350": 2, "350 to 400": 3, "400 to 450": 1, "over 450": 4}, "percent_of_heat_by_branch": {"1": 15, "2": 17, "3": 10, "4": 5, "5": 6, "6": 6, "7 to 96": 41}, "modes_that_carry_the_most_heat": [{"branch": 2, "at": "q = (1/7, 0, −1/5)", "equivalent_wavevectors": 2, "frequency_cm-1": 20, "speed_km_per_s": 2.8, "lifetime_ps": 130, "percent_of_heat": 2.8}, {"branch": 1, "at": "q = (1/7, 0, 0)", "equivalent_wavevectors": 2, "frequency_cm-1": 26, "speed_km_per_s": 2.9, "lifetime_ps": 60, "percent_of_heat": 1.6}, {"branch": 2, "at": "q = (0, 0, 1/5)", "equivalent_wavevectors": 2, "frequency_cm-1": 24, "speed_km_per_s": 2.7, "lifetime_ps": 66, "percent_of_heat": 1.6}, {"branch": 2, "at": "q = (0, 1/5, 0)", "equivalent_wavevectors": 2, "frequency_cm-1": 25, "speed_km_per_s": 2.5, "lifetime_ps": 54, "percent_of_heat": 1.3}, {"branch": 1, "at": "q = (0, 1/5, 0)", "equivalent_wavevectors": 2, "frequency_cm-1": 23, "speed_km_per_s": 2.5, "lifetime_ps": 48, "percent_of_heat": 1.1}, {"branch": 3, "at": "q = (1/7, 1/5, −1/5)", "equivalent_wavevectors": 4, "frequency_cm-1": 46, "speed_km_per_s": 4.0, "lifetime_ps": 10, "percent_of_heat": 1.0}, {"branch": 3, "at": "q = (1/7, 1/5, 0)", "equivalent_wavevectors": 4, "frequency_cm-1": 56, "speed_km_per_s": 4.1, "lifetime_ps": 8.9, "percent_of_heat": 0.9}, {"branch": 1, "at": "q = (1/7, 1/5, −1/5)", "equivalent_wavevectors": 4, "frequency_cm-1": 30, "speed_km_per_s": 2.8, "lifetime_ps": 17, "percent_of_heat": 0.8}], "heat_capacity_weighted_anharmonic_linewidth_percent_of_frequency": 1.8, "cubic_forces_at_classical_thermal_displacements_percent_of_harmonic": 13, "four_phonon_percent_of_heat_carrying_phonons_scattering": 9, "tunnelling_percent_of_conductivity": 11}, "ground_state": {"method": "r²SCAN", "program": "dft", "energy_above_hull_meV_per_atom": 0, "magnetic_order": "none"}, "notes_on_the_results": {"notes": ["The direction of the lowest principal value lies 2° from the normal to a and b.", "The conductivity would be 9% higher without four-phonon scattering, and 4% lower in the relaxation-time approximation.", "Our own correction for the longest sound waves, which phono3py's mesh samples poorly, gives 7% of the conductivity.", "A separate calculation of its harmonic spectrum, by frozen waves, found no imaginary mode at its own wavevectors."]}, "run_times": {"this_property": ["Drawing of randomly displaced supercells: 3 s on 4 vCPUs (AMD EPYC).", "r²SCAN single point, 74 runs: from 9 s (96 atoms, 4 k-points) to 36 s (160 atoms, 4 k-points) on 16 vCPUs (AMD EPYC), summing to 23 min.", "r²SCAN DFPT permittivity and Born charges with their ground state (32 atoms, 36 k-points, 36-point k-mesh for the density and further k-points of its own for the field's response): 2.5 min on 16 vCPUs (AMD EPYC).", "phono3py and FourPhonon, phonon Boltzmann transport with three-phonon scattering and randomly sampled four-phonon processes, after a fit of force constants to given forces (32 atoms, 175 three-phonon q-points): 13 min on 16 vCPUs (AMD EPYC).", "Together these used 10 vCPU-hours."]}}